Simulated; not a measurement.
{"formula": "La2Al3Sn", "space_group": "Pmm2", "property": "orbital make-up of the electronic states", "method": {"name": "r²SCAN, with Löwdin's projections of the states", "program": "our DFT code", "known_error": "In our tests on 61 crystals, our DFT code and VASP agreed within 0.05 eV on a centre and 1 point on a share nine times in ten, but another choice of orbitals often changes a share by 10 to 60% of itself, and typically moves a centre by 0.1 eV, or by 0.3 for an early metal's d and 0.7 for a metal's p."}, "notes": ["Our DFT code projects the states on free atoms' orbitals, made orthogonal by Löwdin's method, and our own script averages over energy, so counts and shares are approximate.", "A shell's centre is the mean energy of the middle 80% of its filled states, over all its element's atoms, and its marks are the means around their 10% and 90% points. Its count includes its share of the bonds, so a formally empty shell has one too.", "Energies are from the Fermi level, and states are counted down to −12 eV, or −17 for La 5d, Al 3p, Sn 5s and Sn 5p. A shell may have gaps between its marks, so its centre is a mean and needn't be a level. Weight in a distant band can pull a mark far out, and the centre too.", "Densities of states are of both spins, and are converged to about 5%, except beside narrow peaks and in dips. Those at the Fermi level are averaged over about 0.1 eV, so beside a steep edge they take in its tail.", "The rest of the states lies in shells that aren't named, such as most elements' outer s, or in no orbital, as between the atoms. Most metals' empty p shells aren't projected on, so their neighbours' counts and shares take in part of that weight.", "The d shell of La is wide enough to take in part of the neighbours' states, so its weight in the filled states and at the Fermi level can be too high.", "The f shell of La is empty in the free atom, so its count is mixed in from other states, and its weight in the filled states and at the Fermi level depends much on the projection.", "These states are calculated without spin–orbit coupling, which would split Sn 5p."], "structure": {"cell": {"a": 4.492, "b": 4.499, "c": 7.803}, "sites": [["La", "1a", 0, 0, 0], ["La", "1b", 0, 0.5, 0.4942], ["Al", "1c", 0.5, 0, 0.3263], ["Al", "1c", 0.5, 0, 0.6517], ["Al", "1d", 0.5, 0.5, 0.1744], ["Sn", "1d", 0.5, 0.5, 0.8332]], "relaxed_in": "r²SCAN", "starting_structure": "a calculated one from the Materials Project"}, "values": {"filled_shells": {"La 5d": {"electrons_per_atom": 2.2, "centre_eV": -1.65, "lower_mark_eV": -5.7, "upper_mark_eV": -0.3}, "La 4f": {"electrons_per_atom": 0.1, "centre_eV": -1.57, "lower_mark_eV": -4.5, "upper_mark_eV": -0.2}, "Al 3p": {"electrons_per_atom": 2.2, "centre_eV": -2.3, "lower_mark_eV": -6.1, "upper_mark_eV": -0.6}, "Sn 5s": {"electrons_per_atom": 1.2, "centre_eV": -8.12, "lower_mark_eV": -9.0, "upper_mark_eV": -4.6}, "Sn 5p": {"electrons_per_atom": 2.9, "centre_eV": -2.66, "lower_mark_eV": -5.6, "upper_mark_eV": -1.1}}, "states_at_the_fermi_level_per_eV_per_atom": 0.41, "mean_states_per_eV_per_atom_in_ranges_from_the_fermi_level": {"−1.5 to 0 eV": 0.67, "−0.3 to 0 eV": 0.43, "0 to 0.3 eV": 0.37, "0 to 1.5 eV": 0.54}, "shares_at_the_fermi_level_percent": {"La 5d": 63, "Al 3p": 22, "La 4f": 5, "Sn 5p": 5, "the rest": 5}, "states_at_the_fermi_level_per_eV_per_atom_of_its_element": {"La 5d": 0.77, "La 4f": 0.058, "Al 3p": 0.18, "Sn 5s": 0.007, "Sn 5p": 0.11}}, "ground_state": {"method": "r²SCAN", "program": "our DFT code", "energy_above_hull_meV_per_atom": 0, "magnetic_order": "none"}, "notes_on_the_results": {"notes": ["Within 1.5 eV of the Fermi level the density of states, per eV and atom and averaged over about 0.1 eV, is highest (1.00) at +1.05 eV. Within 1.5 eV of the Fermi level it is lowest (0.15) at +0.60 eV."]}, "run_times": {"this_property": ["Our DFT code, r²SCAN single point with density of states (6 atoms, 320 k-points, 2,025-point k-mesh for the density of states): 26 s on 16 vCPUs (AMD EPYC)."]}}